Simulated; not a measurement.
{"formula": "MnFeS2", "space_group": "P-4m2", "property": "relaxed structure and formation energy", "method": {"name": "r²SCAN+rVV10", "program": "dft", "known_error": "On layered crystals in our tests, it missed measured formation enthalpies by 0.08 eV per atom and volumes by 1.9% on average. Its competing phases and elements may have used any of our builds. Put on one zero, their energies agreed within 0.13 meV per atom in nine of ten, but about one magnetic run in fifty ended in another state."}, "notes": ["The hull is built from a list of measured and predicted phases of these elements, in the same method. Most of those were relaxed by a learned potential and then loosely by DFT, which in a few left the potential's cell as it was.", "In our tests the cohesive energies of 22 transition metals missed by 0.4 eV per atom on average, and a compound carries its elements' errors in proportion.", "r²SCAN's large moments can open a gap in a chalcogenide or pnictide of Fe, Co or Ni that is really a metal, as FeSe is, though a real gap may also be over twice as wide.", "r²SCAN+rVV10 can choose the wrong magnetic order, or give one to a crystal that really has none."], "caution": "Some of these results are doubtful; see the notes after them.", "values": {"formation_energy_eV_per_atom": -0.706, "energy_above_hull_meV_per_atom": 111, "cohesive_energy_eV_per_atom": 4.34, "band_gap_eV": 0.24, "gap_is_direct": false, "least_direct_gap_eV": 0.28, "density_g_per_cm3": 3.83, "volume_Å3_per_atom": 18.98, "magnetic_order": "ferrimagnetic", "kind_of_order_is_decided_in_this_method": true, "net_moment_μB_per_formula_unit": 1.0, "dimensions_of_bonding": 2, "is_polar": false, "nearest_neighbours_Å": {"Fe–S": 2.35, "Mn–S": 2.35}, "neighbours": {"Mn": "4 S at 2.35 Å and 4 Fe at 2.82 Å [MnS₄ tetrahedron, angles 106 to 117°]", "Fe": "4 S at 2.35 Å and 4 Mn at 2.82 Å [FeS₄ tetrahedron, angles 106 to 117°]", "S": "2 Mn at 2.35 Å and 2 Fe at 2.35 Å"}, "shortest_distances_of_other_pairs_Å": {"Mn–Mn": 3.99, "Fe–Fe": 3.99}, "lowest_mixture_of_other_formulas": [{"formula": "FeS", "space_group": "P4/nmm", "share_of_atoms": 0.5, "formation_energy_eV_per_atom": -0.532, "structure_is_from": "the Materials Project"}, {"formula": "MnS", "space_group": "F-43m", "share_of_atoms": 0.5, "formation_energy_eV_per_atom": -1.103, "structure_is_from": "the Materials Project"}], "energy_above_that_mixture_meV_per_atom": 111}, "structure": {"cell": {"a": 3.99, "c": 4.768}, "sites": [["Mn", "1a", 0, 0, 0], ["Fe", "1b", 0.5, 0.5, 0], ["S", "2g", 0, 0.5, 0.2588]], "relaxed_in": "r²SCAN+rVV10", "before_relaxation": {"source": "a calculated one from the Alexandria database", "space_group": "P-4m2", "cell": {"a": 3.753, "c": 5.634}, "sites": [["Mn", "1a", 0, 0, 0], ["Fe", "1b", 0.5, 0.5, 0], ["S", "2g", 0, 0.5, 0.2262]]}}, "notes_on_the_results": {"notes": ["DFT reaches this structure both by itself and after a learned potential has taken the relaxation's first steps. No distortion of lower symmetry was looked for, except any that an order of spins or orbitals brings, so the crystal may be unstable against one.", "The crystal's relaxation moved far from the starting structure.", "Through its 4 S, Mn shares edges with 4 Fe, and corners with 4 Mn (Mn–S–Mn 117°). Through its 4 S, Fe shares edges with 4 Mn, and corners with 4 Fe (Fe–S–Fe 117°).", "The strongest bonds, judged by their lengths, form layers, and the shortest contact between those is S–S at 3.64 Å.", "The formation energy is relative to antiferromagnetic δ-Mn (lower in r²SCAN+rVV10 than its usual form), ferromagnetic bcc Fe and orthorhombic S₈.", "Another structure of this formula, one from Alexandria in space group P4/mmm, lies 26 meV per atom below the crystal. That structure has a formation energy of −0.733 eV per atom and 16.2 Å³ per atom, and is listed with 4 atoms in its primitive cell. On its own mesh of k-points, that structure's gap is 0.6 eV in r²SCAN+rVV10 (a full calculation may find another magnetic order, and a gap that differs by about 1 eV).", "The MnS in the mixture lies 13 meV per atom below its usual form, which is in space group Fm-3m (COD 9008675).", "The band gap is indirect, from Γ to A. Both edges of the gap belong to the majority spin. The least direct gap within one spin lies at A."]}, "run_times": {"relaxation_and_ground_state": ["The learned potential PET-OMat, first guess at the structure, which DFT may not use (4 atoms): 8 s on 4 vCPUs (Intel Xeon).", "r²SCAN+rVV10 single point, 4 runs (spin-polarised): from 17 s (4 atoms, 432 k-points, light settings) to 61 s (4 atoms, 150 k-points) on 4 vCPUs (AMD EPYC), summing to 1.9 min.", "r²SCAN+rVV10 single point (16 atoms, 100 k-points, spin-polarised, light settings): 44 s on 16 vCPUs (AMD EPYC).", "r²SCAN+rVV10 relaxation, 23 runs (spin-polarised): from 7 s (4 atoms, 490 k-points, 2 steps) to 26 s (8 atoms, 256 k-points, 7 steps) on 16 vCPUs, summing to 6.1 min.", "r²SCAN+rVV10 relaxation, 5 runs (4 atoms, spin-polarised): from 9 s (192 k-points, 2 steps) to 22 s (245 k-points, 8 steps) on 4 vCPUs (AMD EPYC), summing to 83 s.", "r²SCAN+rVV10 single point, 35 runs (spin-polarised): from 7 s (4 atoms, 108 k-points) to 25 s (16 atoms, 54 k-points, light settings) on 4 vCPUs (AMD EPYC), summing to 7.1 min.", "r²SCAN+rVV10 single point, 9 runs (spin-polarised, light settings): from 8 s (16 atoms, 64 k-points) to 17 s (16 atoms, 108 k-points) on 16 vCPUs (AMD EPYC), summing to 1.8 min.", "r²SCAN+rVV10 single point with band energies, 2 runs (4 atoms, 512 k-points, spin-polarised): 15 s (bands at 20 k-points) and 21 s (bands at 157 k-points) on 4 vCPUs (AMD EPYC).", "Together these used 3.1 vCPU-hours."]}}